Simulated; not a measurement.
{"property": "adsorption energy", "adsorbate": "GaEt3", "adsorbate_name": "triethylgallium", "adsorbate_formula": "C6H15Ga", "surface": "bare CoSi₂(111), ending in a Si–Co–Si trilayer", "series": ["Adsorption of GaEt3 on bare silicides and aluminides, changing the compound"], "definition": "The energy of the slab with one adsorbate, less those of the relaxed clean slab and the free adsorbate, so that a negative one means binding. It has no zero-point, thermal or spin–orbit term.", "method": "Plane-wave PAW DFT, with a dipole correction and Gaussian smearing of 0.2 eV, extrapolated to none. r²SCAN+rVV10 relaxed the slabs at a cutoff of 570 eV with a shifted 3×3 mesh. rev-vdW-DF2 and vdW-DF2 each relaxed the lowest structure and its references again, with no search of its own (so a looser form may be lower in it) and with the slab scaled to its own lattice, at 510 eV (570 for vdW-DF2). The free adsorbate is in a box, at Γ with 0.01 eV of smearing, relaxed from a conformer that the learned potential OrbMol chose. The DFT code's cutoffs are the middle of a smooth edge, and its single points have its search for lower electronic states. The slab's runs have no spin.", "slab": "The slab was cut from the bulk crystal, with 3 Si–Co–Si trilayers. The lowest is held at the bulk's places. Its cell has 54 Si and 27 Co, and one adsorbate on one side, which is 0.91 per nm².", "search": "The learned potential PET-MAD with D3 and another learned potential proposed poses from 240 starts and 48 further moves. DFT took a few steps in 13 trials, and went on to relax 8. The search was for the whole molecule, and didn't look for its reactions, whose products may lie much lower. Starts were put in contact, so a barrier may lie between the gas and a structure here.", "known_errors": "This sort of face wasn't checked against measurements. On others r²SCAN+rVV10 mostly bound small adsorbates too strongly, with mean errors of 23% for atoms, radicals and CO on bare metals, 31% for other molecules there and 41% on bare conducting compounds. Against the RPA on its own structures, on Cu, Ru, Mo and TiN, r²SCAN+rVV10 bound molecules more strongly by 0.42 eV on average (44%, in 38 cases), and atoms and radicals by 0.45 eV (12%, in 17). rev-vdW-DF2 did so by 21% and 13%. In 70 random cases, two searches that were at least as thorough as this one differed by over 0.05 eV in five (by up to 1.2 eV, or about 50%), and in a sixth only one of them found a minimum with the molecule whole. So a lower structure is missed in a few per cent or more. In 25 cases, 1.3 to 2 times the area moved the energy by 0.02 eV on average (1%), and 0.19 at most. On ten metallic faces two more held layers moved CO's and O's energies by 0.06 eV on average (2%), and by 0.13 at most.", "adsorption_energy_eV": {"r²SCAN+rVV10": -0.87, "rev-vdW-DF2": -0.83, "vdW-DF2": -0.68}, "agreement": "The 3 functionals agree on the sign. They span 0.19 eV, or 22% of r²SCAN+rVV10's value.", "lower_product_from_another_start": {"about": "So in r²SCAN+rVV10 the whole adsorbate is at best metastable. The barrier to this wasn't calculated and may be high, and other products may lie lower.", "binding": "It is split into C4H10Ga (bonded to the surface's Co and Si) and C2H5 (bonded to the surface's Si). Within the adsorbate 1 Ga–C bond opened.", "energy_from_the_same_zero_eV": {"r²SCAN+rVV10": -2.6, "rev-vdW-DF2": -2.33, "vdW-DF2": -1.7}}, "log10_of_the_desorption_rate_per_s": {"about": "Only an estimate, which takes the binding energy for the barrier. Its prefactor of 1e16 per second is assumed, and could be off by two or three powers of ten. Each 0.1 eV of error in the energy is about another, and r²SCAN+rVV10 mostly binds too strongly, so the true rate is probably higher, and may lie outside the range. A reaction may come first.", "150 °C": {"r²SCAN+rVV10": 6, "range_over_the_functionals": [6, 8]}, "300 °C": {"r²SCAN+rVV10": 8, "range_over_the_functionals": [8, 10]}}, "in_r²SCAN+rVV10": {"geometry": {"about": "A bond here is a distance within 0.4 Å of the sum of two covalent radii, or 0.3 Å with H, and a partial one within about 0.7 Å.", "binding": "Its Ga is near enough to the surface's Co for a long or partial bond.", "bonds_to_the_surface": {"adsorbate Ga (which had bonds to 3 C) to surface Co": {"ang": [3.05], "bond_index_ICOBI": [0.12]}}, "height_of_its_lowest_Ga_over_the_outermost_Si_ang": 2.42, "its_most_changed_bonds_free_and_adsorbed_ang": {"Ga–C": [[1.971, 2.014], [1.971, 2.014], [1.971, 2.013]]}, "angles_free_and_adsorbed_deg": {"at its bonded Ga": [[119.9, 120.0, 120.0], [114.5, 114.5, 114.5]]}, "largest_move_in_the_slab_but_for_H_ang": {"Co": 0.03}, "shortest_distance_to_its_periodic_images_ang": 5.46}, "parts_of_the_energy_eV": {"straining_the_slab": 0.01, "straining_the_adsorbate": 0.39, "between_its_periodic_images_without_the_slab": -0.01, "joining_the_two_in_those_shapes": -1.26}, "rVV10's_term_within_the_whole_eV": -0.61, "bader_charges_e": {"net_on_the_adsorbate's_atoms": -0.1, "at_its_closest_bonds_before_and_after": {"adsorbate Ga (which had bonds to 3 C)": [1.26, 1.12], "surface Co": [-1.02, -1.08]}}, "dipole_of_the_free_adsorbate_debye": 0.01, "work_function_clean_and_covered_eV": [5.33, 5.23], "d_band_centre_of_the_clean_site_from_the_fermi_level_eV": {"Co": -1.28}, "other_relaxed_structures": [{"binding": "Its Ga is near enough to the surface's Co for a long or partial bond.", "closest_bonds": ["adsorbate Ga (which had bonds to 3 C) to surface Co, 2.90 Å"], "energy_from_the_same_zero_eV": -0.84}, {"binding": "Its Ga is near enough to the surface's Si for a long or partial bond.", "closest_bonds": ["adsorbate Ga (which had bonds to 3 C) to surface Si, 2.86 Å"], "energy_from_the_same_zero_eV": -0.83}], "structure": {"about": "In Å, from the slab's nearest atom, with z along the outward normal.", "cell_ang": [[11.259, 0.0, 0.0], [-5.629, 9.75, 0.0], [0.0, 0.0, 29.0]], "adsorbate": ["Ga -3.74 -2.17 2.44", "C -2.02 -4.40 3.44", "C -3.42 -4.10 2.92", "H -1.91 -5.46 3.70", "H -1.25 -4.18 2.70", "H -1.79 -3.82 4.33", "H -4.17 -4.31 3.69", "H -3.67 -4.75 2.07", "C -2.67 0.43 3.44", "C -2.23 -0.93 2.92", "H -3.29 0.34 4.34", "H -1.81 1.06 3.70", "H -3.26 0.99 2.71", "H -1.55 -0.82 2.07", "H -1.67 -1.47 3.68", "C -6.53 -2.54 3.45", "C -5.57 -1.48 2.92", "H -6.72 -3.33 2.71", "H -6.14 -3.03 4.34", "H -7.51 -2.11 3.71", "H -5.38 -0.72 3.68", "H -6.01 -0.94 2.07"], "nearest_atoms_of_the_slab": ["Si 0.00 0.00 0.00", "Si -3.75 -6.50 0.00", "Si -7.51 0.00 0.00", "Si -1.88 -3.25 0.01", "Si -5.62 -3.25 0.01", "Si -3.75 -0.01 0.01", "Co -3.75 -2.17 -0.62", "Co -1.88 1.08 -0.66", "Co -1.87 -5.42 -0.66", "Co -7.50 -2.17 -0.66", "Co 0.00 -2.17 -0.65", "Co -5.62 1.08 -0.64", "Co -5.63 -5.41 -0.64", "Si -1.88 -1.09 -1.43", "Si -5.62 -1.09 -1.43", "Si -3.75 -4.33 -1.43", "Si 0.00 -6.50 0.02", "Si -1.87 3.25 0.02", "Si -9.38 -3.25 0.02"]}}, "as_the_other_functionals_relaxed_it": {"rev-vdW-DF2": {"lattice_longer_by_percent": 0.8, "distance_from_its_Ga_to_Co_ang": 3.13}, "vdW-DF2": {"lattice_longer_by_percent": 3.1, "binding": "No atom of it is within bonding distance of the surface, and it has no ordinary hydrogen bond.", "distance_from_its_Ga_to_Co_ang": 4.12}}, "orbital_levels_from_the_vacuum_eV": {"about": "An empty level within 1.2 eV of the vacuum is left out.", "r²SCAN+rVV10": {"free_adsorbate": {"highest_filled": -5.84}}}, "runs_below": "They are those on the slab with its adsorbate, and any that ran out of memory. The references' had like inputs, and are left out with their warnings. The first steps were stopped after six on purpose, which the DFT code can call a failure.", "run_times": ["relaxations with a learned potential, and not DFT (103 atoms): 46 s on one shared H100.", "search for poses with the learned potential PET-MAD-S 1.6.0 and D3 (103 atoms): 1,396 s on 16 vCPUs (AMD EPYC).", "r²SCAN+rVV10 first steps from several poses in the DFT code, 4 runs (103 atoms): 1,118 to 2,195 s each on 8 vCPUs (AMD EPYC, Intel Xeon).", "r²SCAN+rVV10 relaxation, 8 runs (103 atoms): 252 to 3,817 s each on 8 vCPUs (AMD EPYC, Intel Xeon).", "r²SCAN+rVV10 single point, 4 runs (103 atoms): 310 to 1,616 s each on 8 vCPUs (AMD EPYC, Intel Xeon).", "rev-vdW-DF2 relaxation, 2 runs (103 atoms): 432 to 954 s each on 8 vCPUs (AMD EPYC).", "rev-vdW-DF2 single point, 2 runs (103 atoms): 132 to 187 s each on 8 vCPUs (Intel Xeon).", "vdW-DF2 relaxation, 2 runs (103 atoms): 1,282 to 2,993 s each on 8 vCPUs (Intel Xeon).", "vdW-DF2 single point, 2 runs (103 atoms): 126 to 205 s each on 8 vCPUs (AMD EPYC, Intel Xeon)."]}